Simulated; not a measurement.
{"formula": "Sc2ZrRu3Ge3", "space_group": "Amm2", "property": "electric field gradients and quadrupole couplings", "method": {"name": "r²SCAN", "program": "dft", "known_error": "In our tests on 74 crystals, none a known magnet or with a U, 83 quadrupole couplings lay typically 10% from the measured ones, but small ones can be far off, and in four salts with nearly degenerate d orbitals Fe's Mössbauer splittings were mostly 1.6 to 3 times too large."}, "notes": ["The gradients are for atoms at rest. Vzz is the tensor's principal value of largest size. A coupling is the size of eQVzz/h, for the isotope's tabulated quadrupole moment Q (Stone, IAEA, INDC(NDS)-0833, 2021). A site's number counts its element's sites in the structure's order.", "The gradients are those of the magnetic state, whose order, uneven filling of the orbitals or slight distortion can give a site a gradient or an asymmetry that the structure's symmetry forbids. Where it makes a site's atoms differ, the largest is given. An NQR line leaves out the hyperfine field of that order, which would split it."], "caution": "Some of these results are doubtful; see the notes after them.", "values": {"sites": {"Sc": {"Vzz_1e21_V_per_m2": -1.08, "asymmetry": 0.48, "Vzz_axis": "towards a neighbouring Ge", "isotope": "45Sc", "quadrupole_coupling_size_MHz": 5.77, "highest_NQR_line_MHz": 1.21}, "Zr": {"Vzz_1e21_V_per_m2": -2.3, "asymmetry": 0.33, "isotope": "91Zr", "quadrupole_coupling_size_MHz": 9.81, "highest_NQR_line_MHz": 2.88}, "Ru1": {"Vzz_1e21_V_per_m2": 7.46, "asymmetry": 0.37, "isotope": "101Ru", "quadrupole_coupling_size_MHz": 83.0, "highest_NQR_line_MHz": 24.3}, "Ru2": {"Vzz_1e21_V_per_m2": 8.15, "asymmetry": 0.26, "isotope": "101Ru", "quadrupole_coupling_size_MHz": 90.7, "highest_NQR_line_MHz": 26.9}, "Ge1": {"Vzz_1e21_V_per_m2": -1.94, "asymmetry": 0.11, "isotope": "73Ge", "quadrupole_coupling_size_MHz": 9.17, "highest_NQR_line_MHz": 1.53}, "Ge2": {"Vzz_1e21_V_per_m2": -2.06, "asymmetry": 0.86, "isotope": "73Ge", "quadrupole_coupling_size_MHz": 9.77, "highest_NQR_line_MHz": 1.53}}}, "structure": {"cell": {"a": 3.562, "b": 11.923, "c": 6.901}, "sites": [["Sc", "4d", 0, 0.2029, 0], ["Zr", "2a", 0, 0, 0.3898], ["Ru", "2b", 0.5, 0, 0.0469], ["Ru", "4e", 0.5, 0.123, 0.6694], ["Ge", "2a", 0, 0, 0.7988], ["Ge", "4e", 0.5, 0.1692, 0.2952]], "relaxed_in": "r²SCAN", "starting_structure": "a calculated one from the Open Quantum Materials Database"}, "ground_state": {"method": "r²SCAN", "program": "dft", "energy_above_hull_meV_per_atom": 3, "magnetic_order": "ferrimagnetic", "kind_of_order_is_decided_in_this_method": false}, "notes_on_the_results": {"notes": ["At Zr, Ru1, Ru2, Ge1 and Ge2, a coarser mesh of k-points may change the gradient by up to a quarter, or by 0.04 × 10²¹ V/m² where it is small.", "Where the asymmetry is near 1, Vzz's sign and axis say little.", "The remaining notes are on the crystal's structure and ground state.", "The magnetic order is undecided, since the lowest states are too close to rank with confidence. DFT often gives a metal weak moments that the real one lacks, so this one's may not be real."]}, "run_times": {"this_property": ["r²SCAN single point with electric field gradients, 2 runs (9 atoms, spin-polarised): 89 s (1,248 k-points) and 3.3 min (2,688 k-points) on 16 vCPUs (AMD EPYC)."]}}